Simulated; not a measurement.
{"formula": "Sc6Ga5Sb", "space_group": "Cmmm", "property": "magnetic ground state among collinear orders", "method": {"name": "r²SCAN", "program": "dft", "known_error": "On metals with no moment on V to Ni or in an f shell in our tests, it told rightly whether a magnet has a net moment or is an antiferromagnet in 4 of 7, gave moments to 7 of 18 that have no magnetic order, and made weak magnets' moments several times too large. Its competing phases and elements may have used any of our builds. Put on one zero, their energies agreed within 0.13 meV per atom in nine of ten, but about one magnetic run in fifty ended in another state."}, "notes": ["The moments are spins alone, and a site's is that within a sphere whose radius is about 0.4 of its atom's shortest bond.", "A label such as Sc1 counts that element's sites, in the structure's order.", "The values with spin–orbit coupling rest on a further run, with no atom moved and the spins started along c. All the others leave it out.", "r²SCAN can give a metal moments that are too large, or that the real one lacks, and can choose the wrong order."], "caution": "Some of these results are doubtful; see the notes after them.", "values": {"magnetic_order": "antiferromagnetic", "kind_of_order_is_decided_in_this_method": true, "net_moment_μB_per_formula_unit": 0.0, "site_moments_μB": {"Sc1": [0.37, -0.37], "Sc2": [0.32, -0.32]}, "with_spin_orbit": {"sizes_of_spin_moments_μB": {"Sc": 0.35}}, "without_it_on_the_same_k_points": {"sizes_of_spin_moments_μB": {"Sc": 0.35}}, "list_of_orders": [{"order": "the ground state's order (spins opposed in none of the Sc2–Sc2 pairs at 3.06 Å, all of the Sc1–Sc1 pairs at 3.92 Å and all of the Sc2–Sc2 pairs at 4.20 Å)", "energy_meV_per_magnetic_atom": -5.5}, {"order": "spins opposed in none of the Sc2–Sc2 pairs at 3.06 Å, all of the Sc1–Sc1 pairs at 3.92 Å and none of the Sc2–Sc2 pairs at 4.20 Å", "energy_meV_per_magnetic_atom": -2.3}, {"order": "spins opposed in none of the Sc2–Sc2 pairs at 3.06 Å, none of the Sc1–Sc1 pairs at 3.92 Å and all of the Sc2–Sc2 pairs at 4.20 Å", "energy_meV_per_magnetic_atom": -1.6}, {"order": "parallel spins", "energy_meV_per_magnetic_atom": 0}, {"order": "spins opposed in all of the Sc2–Sc2 pairs at 3.06 Å, none of the Sc1–Sc1 pairs at 3.92 Å and none of the Sc2–Sc2 pairs at 4.20 Å", "energy_meV_per_magnetic_atom": 10.5}]}, "structure": {"cell": {"a": 4.344, "b": 13.134, "c": 8.142}, "sites": [["Sc", "4k", 0, 0, 0.2407], ["Sc", "8n", 0, 0.3321, 0.2419], ["Ga", "2b", 0.5, 0, 0], ["Ga", "4i", 0, 0.1665, 0], ["Ga", "4j", 0, 0.1797, 0.5], ["Sb", "2c", 0.5, 0, 0.5]], "relaxed_in": "r²SCAN", "starting_structure": "a calculated one from the Alexandria database"}, "ground_state": {"method": "r²SCAN", "program": "dft", "energy_above_hull_meV_per_atom": 131}, "notes_on_the_results": {"notes": ["By their coarse meshes of k-points, the list's energies can be several meV off.", "Spins are parallel out to 3.10 Å, and opposed in all of the Sc1–Sc1 pairs at 3.92 Å and in all of the Sc2–Sc2 pairs at 3.94 Å. The spins form alternating (001) layers, 3.9 to 4.2 Å apart.", "This is the lowest state found from 35 collinear starts. The list's distances and energies, per Sc, are from rougher runs with fewer k-points, on the structure relaxed from parallel spins. With the full k-points, and relaxed only where that promised a gain, this state lies 6.8 meV per Sc below parallel spins. Relaxing this order promised next to no gain, so its structure is the one to which the parallel start relaxed. The list leaves out further states, from +3.7 up."]}}